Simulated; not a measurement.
{"formula": "Rb2UPo3", "space_group": "C2/m", "property": "Bader charges", "method": {"name": "r²SCAN+rVV10, with Bader's analysis of the density", "program": "our DFT code", "known_error": "In our tests on over 100 crystals, our DFT code's and VASP's mean charges of an element differed by 0.01 e in the median, and by about 0.3 e at most, in perchlorates, where our DFT code's match a calculation with all the electrons."}, "notes": ["A Bader charge is not an oxidation state: in a salt it's usually smaller, and in an alloy it also counts how the atoms share the space.", "Our own script averages the atoms' charges, and gives any maximum of the density on a bond between two like atoms of a non-metal or metalloid to those atoms.", "The values leave out spin–orbit coupling.", "The remaining notes are on the crystal's structure and ground state.", "Nearly all the compounds of Po from which the hull is built are copies of like elements' compounds, so a missing competing phase is likelier than usual.", "A partly filled 5f shell has several states in r²SCAN, and a calculation can end in one that is up to 0.1 eV per atom above the lowest, with another gap and another ranking of the magnetic orders.", "The ground state's moments on uranium are the spins alone, without the orbital moments that spin–orbit coupling brings. The real moments on uranium, and their order, may be quite different, or they may vanish.", "Without spin–orbit coupling, the gap in r²SCAN+rVV10 of a compound of Pb, Bi or Po can be far wider than the real one, as it is in PbTe and Bi₂Te₃.", "r²SCAN+rVV10 can choose the wrong magnetic order, or give one to a crystal that really has none."], "caution": "The crystal's structure or ground state is in some doubt; see the notes after the results.", "structure": {"cell": {"a": 8.314, "b": 14.358, "c": 9.048, "beta": 107.93}, "sites": [["Rb", "2a", 0, 0, 0], ["Rb", "2d", 0, 0.5, 0.5], ["Rb", "4g", 0, 0.3488, 0], ["U", "4h", 0, 0.1683, 0.5], ["Po", "4i", 0.1979, 0, 0.7054], ["Po", "8j", 0.2414, 0.1869, 0.2871]], "relaxed_in": "r²SCAN+rVV10", "starting_structure": "a guess, made by putting other elements into another crystal's structure, with its cell estimated from like compounds, by learned potentials and a fit to DFT's volumes"}, "values": {"mean_charges_e": {"Rb": 0.76, "U": 1.67, "Po": -1.06}, "mean_basin_volumes_Å3": {"Rb": 30.6, "U": 25.1, "Po": 56.7}}, "ground_state": {"method": "r²SCAN+rVV10", "program": "our DFT code", "energy_above_hull_meV_per_atom": 0, "magnetic_order": "antiferromagnetic"}, "notes_on_the_results": {"notes": ["The remaining notes are on the crystal's structure and ground state.", "The ground state's band edges weren't searched for again with spin–orbit coupling, so its gap with that may be too wide."]}, "run_times": {"this_property": ["Our DFT code, r²SCAN+rVV10 single point with Bader charges (24 atoms, 48 k-points, spin-polarised): 4.8 min on 16 vCPUs (Intel Xeon)."]}}